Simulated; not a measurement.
{"formula": "La4RuSe3", "space_group": "P2/c", "property": "band gap", "method": {"name": "HSE06, without phonons or spin–orbit coupling", "program": "dft", "known_error": "In our tests HSE06 closed several narrow gaps, of up to 0.3 eV, and an optical one of 0.75 eV. A zero can also be false where the real crystal has a lower symmetry."}, "notes": ["The calculation keeps the crystal's symmetry, so it could miss a gap that needs orbitals or charges to order, or atoms to pair."], "structure": {"cell": {"a": 7.64, "b": 8.595, "c": 7.371, "beta": 110.23}, "sites": [["La", "4g", 0.2287, 0.1135, -0.0038], ["La", "4g", 0.2334, 0.3522, 0.4762], ["Ru", "2e", 0, 0.1337, 0.25], ["Se", "2e", 0, 0.6204, 0.25], ["Se", "2f", 0.5, 0.3812, 0.25], ["Se", "2f", 0.5, 0.8743, 0.25]], "relaxed_in": "r²SCAN+rVV10", "starting_structure": "a calculated one from the Alexandria database"}, "values": {"band_gap_eV": 0.0}, "ground_state": {"method": "r²SCAN+rVV10", "program": "dft", "energy_above_hull_meV_per_atom": 18, "band_gap_eV": 0.0, "magnetic_order": "none"}, "run_times": {"this_property": ["HSE06 single point with band energies (16 atoms, 40 k-points, bands at 14 k-points): 52 s on 32 vCPUs (Intel Xeon).", "HSE06 single point (16 atoms, 40 k-points): 37 s on 32 vCPUs (Intel Xeon).", "Together these used 47 vCPU-minutes."]}}